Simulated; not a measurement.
{"series": "The I2 stacking fault on (0 0 0 1) in hcp Co(1−x)Ir(x)", "what_changes": "the composition", "about": "These values are gathered from the members' own records, and the series may have further members that aren't given here. A pair of members is compared in the methods that have both. The methods disagree on it if two put it in opposite orders, each by more than any stated margin, and it's otherwise too close to tell if one is within that margin. Signs are counted likewise. A percentage is null where the mean size is within the margin. Agreement between methods doesn't show that they're right.", "quantities": [{"quantity": "the fault's energy, in mJ/m²", "methods_and_checks": ["The changes from the pure host missed their check against six measured alloys, of Cu, Ag, Ni and Ge. All fell, as measured, but five fell too far, and the median error was 91% (19 mJ/m²). In Cu that can take the energy below zero, where the measured ones stay positive. The one semiconductor was GeSi, whose measured change is within its own error. Real alloys needn't be random."], "members": [{"member": "x = 0"}, {"member": "x = 0.083"}, {"member": "x = 0.167"}]}]}